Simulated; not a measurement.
{"film": "amorphous Ga–Zn oxide (Ga:Zn = 1:2)", "defect": "an oxygen vacancy", "method": "Plane-wave PAW DFT in VASP 6.6.1, with the potentials In_d, Ga_d_GW, Zn, O and H, at 450 eV, in a periodic amorphous cell of about 72 metal atoms, made self-consistent at the one k-point (¼, ¼, ¼). Each run begins with a rough one in PBEsol, which in a charged cell gives a BRMIX warning, as it starts from neutral atoms. Every run is a single point at a structure that r²SCAN relaxed in our DFT code, in a cell that a learned potential had quenched. A defect's structure is a minimum from a search about one site. It needn't be the lowest there, nor its charge the stable one. The cell has one defect for about 100 O, and a uniform background cancels any charge. Its O are matched to the perfect film's by the least movement, which also names any vacant site, and a distance from the defect is from the nearest of that site and its H. r²SCAN and LAK are meta-GGAs, and HSE06 is a screened hybrid. A shift is a core electron's binding energy, as XPS sees it, less its element's mean in the perfect cell. An initial-state shift has no hole, and is that of the depth of r²SCAN's 1s level, for the metals too. A shift with the hole comes from the cost in total energy of taking an electron from one atom's O 1s, In 3d, Ga 2p or Zn 2p shell and out of the cell, while the valence electrons relax, without spin, and the atoms and the other core electrons are held. That cost less the 1s level's depth is set against its mean over eight O, or two atoms of that metal, drawn at random from the perfect cell, and the difference is added to the initial-state shift. A defect's cell is aligned with the perfect one on the levels of the half of the atoms that lie furthest from the defect. The atoms described are any hydroxyl's O, the nearest metal to any H on metal and, where electrons are trapped, the nearby metal or pair of metals whose spheres gain most s electrons in r²SCAN. Beside an H, those must also match the metals that hold the electrons in our DFT code. If that leaves no O or no metal, the most changed one is added, which is that within 4 Å whose 1s level the defect moves most, up or down. In, Ga and Zn count as bonded to O within 2.65, 2.35 and 2.5 Å, and to H within 2.45, 2.2 and 2.25, and H to O within 1.3.", "film's_making": "The film is modelled by 7 cubic, periodic and stoichiometric cells of 156 atoms, with no surface and no hydrogen of their own. A learned potential cooled each from a melt, at 30 K/ps from 1,900 to 700 K, at no pressure. Most compositions were cooled more slowly, but those like this one then tend to crystallise. 1 more of this film's cells was dropped for beginning to crystallise. r²SCAN relaxed the cells to zero pressure, though a cube keeps a shear stress of about 1 GPa, and aged them: it put a vacancy (neutral, and +2) or a proton at each O, or a hydride beside each metal atom, relaxed, undid that and relaxed again, and kept any form that was over 0.04 eV lower with no O–O or metal–metal bond. A wider search can still find lower ones. A sputtered or ALD film isn't made so, and its structure may differ.", "known_errors": "An initial-state shift can have the wrong sign beside a defect: in our first 450 or so defects, r²SCAN's hole added 0.4 to 1.0 eV at a hydroxyl, and took 0.3 to 1.0 eV from a metal with trapped electrons, 0.2 ± 0.1 from a hydride's metal and 0.1 ± 0.2 from an O beside a vacancy. Beside a charged defect that was alone, with no free carriers, the shifts would be roughly 0.2 eV higher for each positive charge and lower for each negative one, which can be 100% of them, and that isn't added. The few drawn atoms leave the zero of the shifts with a hole unsure by about 0.04 eV, or 8% of a shift of 0.5 eV. In five defects' cells, a cutoff of 600 eV or four k-points moved r²SCAN's shifts by at most 0.01 eV, or 2% of their mean size. Between gases, such shifts were within about 5% of those of PySCF with all electrons, though each metal had only two or three gases. No larger cell was tried, and no second code has repeated a film.", "lab_check": "Against hydroxyls' measured O 1s shifts in eight crystalline hydroxides and oxyhydroxides, r²SCAN's were 14% (0.16 eV) off on average, mostly too small, which passes our bar of 25%. LAK's and HSE06's were 12% off. In amorphous InGaZnO₄, ZnGa₂O₄ and ZnAl₂O₄, seven separations of O 1s from a metal's line, less the same in that metal's own oxide, were 92% (0.23 eV) off in r²SCAN, which misses that bar, though the sources themselves scatter by 0.1 to 0.3 eV. The shifts of metal–metal bonds in GaSe and InSe had the right sign and were 33% too small, but are too few for a test. No shift at a vacancy or a hydride was checked.", "series": "XPS shifts: oxygen vacancies in amorphous Ga–Zn oxide (Ga:Zn = 1:2)", "cell": {"name": "cell 3, site 96", "atoms_with_no_defect": "Ga24 Zn48 O84", "side_Å": 12.61, "film's_density_g/cm³": 5.14}, "charge": "0", "metals_about_the_vacant_site_in_the_perfect_film": "GaZn3", "atoms_within_4_Å_of_the_defect_or_described_below,_by_their_numbers_in_this_cell,_xyz_in_Å": "the vacant site: 0.00 0.00 0.00; Zn 37: -0.21 -0.88 1.08; Zn 35: -1.69 0.47 -0.41; Zn 56: 0.02 1.62 0.86; O 126: 0.28 -2.71 0.66; O 122: -1.60 2.40 0.02; O 89: 1.14 -0.31 -2.64; O 78: -1.93 -0.26 -2.18; O 115: 0.29 -0.82 2.97; O 97: -2.37 -1.99 0.61; O 81: 1.59 2.70 0.34; Ga 8: -0.52 -1.13 -2.93; Zn 27: 2.61 -0.91 -1.64; O 136: 0.10 -2.81 -2.30; O 105: 0.35 2.40 2.72; Zn 55: -1.38 -3.42 -0.32; Zn 33: 1.45 -3.39 -0.66; Zn 46: 3.31 1.78 0.40; O 140: -3.76 0.49 -0.14; Zn 60: 1.10 0.68 3.61; O 132: 3.58 0.75 -1.24", "about_this_form": ["The film doesn't go back once this defect is undone, so its changes include a lasting rearrangement."], "atoms": [{"line": "O 1s of atom 78", "is": "the most changed O within 4 Å", "neighbours_(and_how_many_O_each_metal_has)": "Ga at 1.83 Å (5 O), Zn at 1.92 Å (4 O), Zn at 1.93 Å (3 O)", "from_the_defect_Å": 2.93, "in_the_perfect_film": "Ga at 1.83 Å (4 O), Zn at 1.90 Å (4 O), Zn at 1.96 Å (5 O)", "moved_from_there_Å": 0.4, "initial-state_shift_in_r²SCAN_eV": 0.15, "of_which_the_change_from_the_perfect_film_eV": 0.42, "shift_with_the_hole_eV": {"r²SCAN": 0.02, "LAK": 0.01, "HSE06": 0.0}}, {"line": "Zn 2p of atom 37", "is": "a metal with a share of the trapped electrons", "neighbours": "O at 1.93, 1.95 and 2.47 Å; nearest metal Zn at 2.51 Å", "from_the_defect_Å": 1.41, "in_the_perfect_film": "O at 1.87, 1.92, 1.95 and 2.09 Å; nearest metal Zn at 2.95 Å", "moved_from_there_Å": 0.54, "s_electrons_gained_in_r²SCAN": 0.09, "initial-state_shift_in_r²SCAN_eV": 0.63, "of_which_the_change_from_the_perfect_film_eV": 1.15, "shift_with_the_hole_eV": {"r²SCAN": -0.09, "LAK": -0.11, "HSE06": -0.15}}, {"line": "Zn 2p of atom 35", "is": "a metal with a share of the trapped electrons", "neighbours": "O at 1.93, 1.98 and 2.08 Å; nearest metal Zn at 2.43 Å", "from_the_defect_Å": 1.8, "in_the_perfect_film": "O at 1.94, 1.96, 2.08, 2.13 and 2.31 Å; nearest metal Ga at 2.77 Å", "moved_from_there_Å": 0.42, "s_electrons_gained_in_r²SCAN": 0.08, "initial-state_shift_in_r²SCAN_eV": 0.49, "of_which_the_change_from_the_perfect_film_eV": 0.66, "shift_with_the_hole_eV": {"r²SCAN": -0.07, "LAK": -0.09, "HSE06": -0.12}}], "other_atoms_within_4_Å": {"columns": "the atom (and its neighbours), its distance from the defect in Å, its initial-state shift in r²SCAN, and the change in that from the perfect film, in eV", "rows": ["Zn 56 (3 O, was 4 O) 1.84 0.53 0.66", "O 126 (Zn4) 2.80 -0.38 0.21", "O 122 (Zn4) 2.88 -0.65 -0.31", "O 89 (GaZn2, was GaZn3) 2.89 -0.52 0.14", "O 115 (Zn3) 3.10 -0.42 0.07", "O 97 (GaZn3) 3.15 -0.20 0.10", "O 81 (GaZn3) 3.15 0.17 0.13", "Ga 8 (5 O, was 4 O) 3.19 0.20 0.37", "Zn 27 (4 O, was 5 O) 3.22 0.24 0.21", "O 136 (Ga2Zn2, was GaZn3) 3.64 -0.05 -0.09", "O 105 (GaZn3) 3.64 0.36 0.08", "Zn 55 (4 O, was 5 O) 3.70 0.26 0.18", "Zn 33 (4 O) 3.75 -0.28 0.26", "Zn 46 (4 O) 3.78 -0.22 0.21", "O 140 (GaZn3) 3.79 -0.02 -0.16", "Zn 60 (3 O, was 4 O) 3.83 0.51 0.49", "O 132 (GaZn3) 3.86 0.02 0.38"]}, "initial-state_shifts_in_r²SCAN_of_the_cell's_83_O": {"mean_change_from_the_perfect_film_of_the_11_within_4_Å_eV": 0.09, "greatest_eV": {"here": 0.95, "at_the_same_sites_in_the_perfect_film": 0.91}, "number_over_+0.8_eV": {"here": 4, "at_the_same_sites_in_the_perfect_film": 3}}, "mean_seconds_for_one_hole_on_16_vCPUs,_with_the_last_two_starting_from_r²SCAN's_orbitals": {"the start in PBEsol": 211, "r²SCAN": 269, "LAK": 271, "HSE06": 2122}, "run_times": ["r²SCAN ground state, with core levels and field gradients, in VASP, 2 runs (155 to 156 atoms): 485 to 500 s each on 16 vCPUs (AMD EPYC, Intel Xeon).", "single points with a core hole in r²SCAN, then LAK, then HSE06, in VASP, 3 runs (155 atoms): 2,535 to 3,087 s each on 16 vCPUs (AMD EPYC, Intel Xeon).", "LAK ground state, with core levels and field gradients, in VASP (155 atoms): 525 s on 16 vCPUs (AMD EPYC).", "HSE06 ground state, with core levels and field gradients, in VASP (155 atoms): 2,494 s on 16 vCPUs (Intel Xeon)."]}